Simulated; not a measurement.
{"material": "HfO2 with Mg on 6.25% of the cation sites and Nb on 12.5% of the cation sites, stress-free", "wanted": "its permittivity, stiffness and piezoelectric constants", "series": ["Fluorite oxides with 2 Mg on cation sites and 4 Nb on cation sites, in a cell of 32 formula units, stress-free: the host changes", "HfO2 with n Mg on cation sites and 2n Nb on cation sites, in a cell of 32 formula units, stress-free: the number n changes", "HfO2 with 2 X on cation sites and 4 Nb on cation sites, in a cell of 32 formula units, stress-free: the element X changes"], "method": "Plane-wave PAW DFT in our DFT code, at 0 K, in a neutral periodic cell of 32 formula units, Hf26Nb4Mg2O64, with a smooth cutoff centred at 570 eV (510 in HSE06). Structures were searched with the learned potential PET-MAD, and relaxed on the forces of r²SCAN+rVV10. The cations are in one fixed quasi-random arrangement. The search for the tetragonal phase leans against forms in which Hf and Zr lose their eighth bond, so such a form can lie lower. The cell's edges are relaxed and its angles held, but for the monoclinic one. Values in r²SCAN, PBEsol, LDA and HSE06 are each relaxed again in that functional, on its own lattice. Gaps are between the last filled and the first empty level on four k-points that include Γ, after a search for lower electronic states. Optical permittivities and Born charges are by perturbation theory, on k-points that our DFT code refines. The ions' harmonic response, the stiffness and the Berry phases are by finite differences on the k-point (¼, ¼, ¼), and in HSE06 on those four points.", "definitions": "Permittivities are relative and at fixed strain, stiffnesses are at fixed field, and piezoelectric constants are the proper ones. All are those of one domain, with no part from moving walls, hopping defects or a change of phase. Axes 1, 2 and 3 are x, y and z, which lie along or near each cell's a, b and c. In the polar phase a is the long axis, and c points along the polarisation as counted from the fluorite structure. The tetragonal phase has a cell like the fluorite's, and its fourfold axis is that of its largest shift, which is usually a. d33f is along c, with the plane across it clamped. A mean is a third of the trace. The effective polar frequency is that at which one vibration with all the Born charges' strength would give the ions' part of the permittivity. The shifts are means along axis 3, for a field or a strain along it, and linearity is tested only there. Coordinations are Hoppe's effective ones.", "known_errors": ["Mean errors of r²SCAN+rVV10 against measurements at room temperature, with marks that were set beforehand: monoclinic and polar fluorites' static permittivity, 17% on 4 values (mark 25%); bulk yttria-stabilised zirconia's static permittivity, 21% on 4 values (mark 20%) and 44% on 1 change with doping, which misses; doped tetragonal and cubic films' static permittivity, 41% on 6 values (mark 25%), which misses; yttria-stabilised zirconia's optical permittivity, 9% on 1 value (mark 10%).", "For HfO2 and its alloys alone, the sizes were off by these amounts: static permittivity −31 to +145% (8 values).", "For ZrO2 and its alloys alone, the sizes were off by these amounts: static permittivity −11 to +27% (6 values); optical permittivity +9% (1 value).", "Laboratories differ by up to about half on these permittivities. Stiffnesses, piezoelectric constants, strained films and uncompensated vacancies weren't checked against measurements.", "Against denser k-meshes, in one or two doped cells, the semilocal permittivities, stiffnesses and e33 moved by 0.2% at most, and the shears' e by under 2%, but the one k-point splits tetragonal HfO2's two equal principal values by up to 6%.", "In 16 polar cells VASP, along our DFT code's patterns of shifts, differed on average by 2.9% in the ions' part of ε33, 3.7% in e33 and 0.6% in C33.", "In 3 doped hafnias, the standard deviation between two or three quasi-random arrangements was 0 to 2% in the monoclinic phase's mean static permittivity, 1 to 5% in the polar one's, 18 to 39% in the tetragonal one's and 7 to 43% in e33.", "In 5 doped zirconias, the standard deviation between two or three quasi-random arrangements was 0 to 1% in the monoclinic phase's mean static permittivity, 1 to 10% in the polar one's, 2 to 7% in the tetragonal one's and 3 to 32% in e33."], "doubts": ["Some of these results are doubtful; see the notes after them."], "phases": {"polar orthorhombic (Pca2₁)": {"mean_static_permittivity": {"r²SCAN+rVV10": 23.2, "r²SCAN": 24.1, "PBEsol": 24.5, "LDA": 23.0, "HSE06": 23.6}, "static_permittivity_11_22_33": {"r²SCAN+rVV10": [20.5, 24.9, 24.0], "r²SCAN": [21.0, 26.1, 25.3], "PBEsol": [21.9, 26.9, 24.9], "LDA": [20.6, 25.3, 23.1], "HSE06": [20.3, 25.3, 25.0]}, "mean_optical_permittivity": {"r²SCAN+rVV10": 4.89, "r²SCAN": 4.86, "PBEsol": 5.32, "LDA": 5.35, "HSE06": 4.53}, "e33_C_per_m2": {"r²SCAN+rVV10": -1.46, "r²SCAN": -1.43, "PBEsol": -1.39, "LDA": -1.5, "HSE06": -1.48}, "e31_C_per_m2": {"r²SCAN+rVV10": -2.17, "r²SCAN": -2.67, "PBEsol": -2.07, "LDA": -1.62, "HSE06": -2.86}, "e32_C_per_m2": {"r²SCAN+rVV10": -1.67, "r²SCAN": -1.74, "PBEsol": -1.6, "LDA": -1.51, "HSE06": -1.73}, "e15_C_per_m2": {"r²SCAN+rVV10": -0.29, "r²SCAN": -0.39, "PBEsol": -0.27, "LDA": -0.18, "HSE06": -0.43}, "e24_C_per_m2": {"r²SCAN+rVV10": 0.65, "r²SCAN": 0.64, "PBEsol": 0.69, "LDA": 0.72, "HSE06": 0.55}, "d33_pm_per_V": {"r²SCAN+rVV10": -1.9, "r²SCAN": -1.5, "PBEsol": -1.8, "LDA": -2.4, "HSE06": -1.7}, "d31_pm_per_V": {"r²SCAN+rVV10": -4.7, "r²SCAN": -7.2, "PBEsol": -4.7, "LDA": -2.6, "HSE06": -8.4}, "d32_pm_per_V": {"r²SCAN+rVV10": -2.0, "r²SCAN": -1.8, "PBEsol": -2.0, "LDA": -2.0, "HSE06": -1.4}, "d15_pm_per_V": {"r²SCAN+rVV10": -3.3, "r²SCAN": -4.8, "PBEsol": -3.3, "LDA": -2.0, "HSE06": -5.7}, "d24_pm_per_V": {"r²SCAN+rVV10": 7.3, "r²SCAN": 7.3, "PBEsol": 8.4, "LDA": 8.2, "HSE06": 6.2}, "d33f_pm_per_V": {"r²SCAN+rVV10": -3.76, "r²SCAN": -3.67, "PBEsol": -3.73, "LDA": -3.89, "HSE06": -3.79}, "C11_C22_C33_GPa": {"r²SCAN+rVV10": [363, 394, 389], "r²SCAN": [324, 390, 389], "PBEsol": [349, 375, 371], "LDA": [396, 396, 386], "HSE06": [305, 395, 392]}, "C23_C13_C12_GPa": {"r²SCAN+rVV10": [125, 99, 136], "r²SCAN": [122, 85, 120], "PBEsol": [122, 100, 133], "LDA": [131, 119, 156], "HSE06": [121, 76, 114]}, "C44_C55_C66_GPa": {"r²SCAN+rVV10": [90, 88, 129], "r²SCAN": [88, 80, 123], "PBEsol": [83, 82, 121], "LDA": [88, 92, 132], "HSE06": [90, 76, 121]}, "Hill_bulk_and_shear_moduli_GPa": {"r²SCAN+rVV10": [207, 112], "r²SCAN": [194, 107], "PBEsol": [200, 104], "LDA": [221, 112], "HSE06": [188, 106]}, "gap_eV": {"r²SCAN+rVV10": 3.23, "r²SCAN": 3.27, "PBEsol": 2.87, "LDA": 2.85, "HSE06": 4.5}, "lattice_constants_A": {"r²SCAN+rVV10": [5.22, 4.99, 5.028], "r²SCAN": [5.24, 5.003, 5.044], "PBEsol": [5.217, 4.991, 5.027], "LDA": [5.168, 4.951, 4.982], "HSE06": [5.24, 5.004, 5.044]}, "what_explains_them_in_r²SCAN+rVV10": {"volume_per_cation_site_A3": 32.75, "density_g_per_cm3": 9.642, "by_element": {"Nb": {"coordination": 6.4, "bond_A": 2.038, "bader_charge_e": 2.88, "mean_born_charge_e": 6.12, "shift_against_O_pm_per_MV_per_cm": 0.78, "shift_against_O_pm_per_percent_of_strain": -0.97}, "Hf": {"coordination": 6.7, "bond_A": 2.125, "bader_charge_e": 2.73, "mean_born_charge_e": 5.24, "shift_against_O_pm_per_MV_per_cm": 0.75, "shift_against_O_pm_per_percent_of_strain": -1.03}, "Mg": {"coordination": 6.2, "bond_A": 2.144, "bader_charge_e": 1.78, "mean_born_charge_e": 2.39, "shift_against_O_pm_per_MV_per_cm": 1.03, "shift_against_O_pm_per_percent_of_strain": -1.33}, "O": {"coordination": 3.3, "bond_A": 2.112, "bader_charge_e": -1.34, "mean_born_charge_e": -2.59}}, "largest_shear_stress_that_the_held_shape_leaves_GPa": 0.3, "anions'_mean_polar_shift_A": 0.278, "effective_polar_frequency_per_cm": 303, "ions'_part_of_the_permittivity_33": {"linear": 19.2, "between fields of ±1 MV/cm": 19.2}, "with_the_ions_clamped": {"e33_C_per_m2": 0.6, "C33_GPa": 451}, "ions'_part_of_e33_C_per_m2": {"linear": -2.07, "between strains of ±0.5%": -2.07}}}, "tetragonal (P4₂/nmc)": {"mean_static_permittivity": {"r²SCAN+rVV10": 44.7, "r²SCAN": 44.4, "PBEsol": 44.2, "LDA": 44.0}, "static_permittivity's_principal_values": {"r²SCAN+rVV10": [18.4, 56.3, 59.5], "r²SCAN": [18.5, 52.6, 62.1], "PBEsol": [19.9, 55.4, 57.4], "LDA": [19.6, 52.1, 60.3]}, "mean_optical_permittivity": {"r²SCAN+rVV10": 4.88, "r²SCAN": 4.84, "PBEsol": 5.31, "LDA": 5.35}, "gap_eV": {"r²SCAN+rVV10": 3.34, "r²SCAN": 3.42, "PBEsol": 2.95, "LDA": 2.88}, "lattice_constants_A": {"r²SCAN+rVV10": [5.179, 5.026, 5.047], "r²SCAN": [5.207, 5.037, 5.06], "PBEsol": [5.171, 5.026, 5.048], "LDA": [5.107, 4.986, 5.003]}, "share_of_Hf_and_Zr_with_eight_bonds_of_those_that_vacancies_allow": {"r²SCAN+rVV10": 0.65, "r²SCAN": 0.54, "PBEsol": 0.58, "LDA": 0.65}, "no_value": {"r²SCAN+rVV10": "It's unstable against some strain, so nothing that rests on its stiffness is given.", "HSE06": "It relaxed to a structure nearer to the polar phase. It ended 0.10 Å rms from the pure polar phase, with 0 atoms over 0.7 Å from its sites, and 10% of the way to the Pbcn phase."}, "what_explains_them_in_r²SCAN+rVV10": {"volume_per_cation_site_A3": 32.85, "density_g_per_cm3": 9.613, "by_element": {"Nb": {"coordination": 5.6, "bond_A": 1.992, "bader_charge_e": 2.87, "mean_born_charge_e": 6.15, "shift_against_O_pm_per_MV_per_cm": 2.95}, "Hf": {"coordination": 6.5, "bond_A": 2.127, "bader_charge_e": 2.73, "mean_born_charge_e": 5.26, "shift_against_O_pm_per_MV_per_cm": 2.43}, "Mg": {"coordination": 4.9, "bond_A": 2.057, "bader_charge_e": 1.77, "mean_born_charge_e": 2.33, "shift_against_O_pm_per_MV_per_cm": 1.81}, "O": {"coordination": 3.1, "bond_A": 2.104, "bader_charge_e": -1.35, "mean_born_charge_e": -2.6}}, "largest_shear_stress_that_the_held_shape_leaves_GPa": 0.7, "anions'_mean_tetragonal_shift_along_a_b_c_A": [0.31, 0.0, 0.01], "effective_polar_frequency_per_cm": 204, "ions'_part_of_the_permittivity_33": {"linear": 54.2, "between fields of ±1 MV/cm": 59.4}}}, "monoclinic (P2₁/c)": {"mean_static_permittivity": {"r²SCAN+rVV10": 18.7, "r²SCAN": 19.1, "PBEsol": 19.7, "LDA": 18.8, "HSE06": 18.6}, "static_permittivity's_principal_values": {"r²SCAN+rVV10": [15.3, 19.5, 21.4], "r²SCAN": [15.7, 19.9, 21.9], "PBEsol": [16.1, 20.4, 22.6], "LDA": [15.3, 19.5, 21.5], "HSE06": [15.5, 19.2, 21.1]}, "mean_optical_permittivity": {"r²SCAN+rVV10": 4.73, "r²SCAN": 4.69, "PBEsol": 5.12, "LDA": 5.15, "HSE06": 4.38}, "Hill_bulk_and_shear_moduli_GPa": {"r²SCAN+rVV10": [183, 99]}, "gap_eV": {"r²SCAN+rVV10": 3.46, "r²SCAN": 3.44, "PBEsol": 3.03, "LDA": 3.05, "HSE06": 4.62}, "lattice_constants_A": {"r²SCAN+rVV10": [5.24, 5.063, 5.162], "r²SCAN": [5.275, 5.087, 5.16], "PBEsol": [5.251, 5.071, 5.154], "LDA": [5.193, 5.022, 5.12], "HSE06": [5.28, 5.097, 5.151]}, "what_explains_them_in_r²SCAN+rVV10": {"angles_deg": [90.0, 90.0, 99.2], "volume_per_cation_site_A3": 33.79, "density_g_per_cm3": 9.345, "by_element": {"Nb": {"coordination": 6.2, "bond_A": 2.027, "bader_charge_e": 2.87, "mean_born_charge_e": 6.05, "shift_against_O_pm_per_MV_per_cm": 0.57}, "Hf": {"coordination": 6.7, "bond_A": 2.121, "bader_charge_e": 2.72, "mean_born_charge_e": 5.18, "shift_against_O_pm_per_MV_per_cm": 0.51}, "Mg": {"coordination": 6.4, "bond_A": 2.15, "bader_charge_e": 1.78, "mean_born_charge_e": 2.41, "shift_against_O_pm_per_MV_per_cm": 0.73}, "O": {"coordination": 3.4, "bond_A": 2.111, "bader_charge_e": -1.34, "mean_born_charge_e": -2.56}}, "largest_shear_stress_that_the_held_shape_leaves_GPa": 0.2, "effective_polar_frequency_per_cm": 341, "ions'_part_of_the_permittivity_33": {"linear": 14.8, "between fields of ±1 MV/cm": 14.8}}}}, "changes": {"from": "HfO2, stress-free", "the polar phase's mean static permittivity": {"r²SCAN+rVV10": 2.3, "r²SCAN": 2.5, "PBEsol": 2.2, "LDA": 1.9, "HSE06": 2.8, "methods_agree_on_the_sign": "yes"}, "the polar phase's e33, in C/m²": {"r²SCAN+rVV10": -0.06, "r²SCAN": -0.16, "PBEsol": -0.05, "LDA": -0.03, "HSE06": -0.18, "methods_agree_on_the_sign": "yes"}, "the polar phase's d33 with its plane clamped, in pm/V": {"r²SCAN+rVV10": -0.34, "r²SCAN": -0.57, "PBEsol": -0.31, "LDA": -0.25, "HSE06": -0.68, "methods_agree_on_the_sign": "yes"}, "the tetragonal phase's mean static permittivity": {"r²SCAN+rVV10": -34.9, "r²SCAN": -77.7, "PBEsol": -41.2, "LDA": -12.2, "methods_agree_on_the_sign": "yes"}, "the monoclinic phase's mean static permittivity": {"r²SCAN+rVV10": 1.4, "r²SCAN": 1.5, "PBEsol": 1.5, "LDA": 1.3, "HSE06": 1.6, "methods_agree_on_the_sign": "yes"}}, "r²SCAN+rVV10_structure_of_the_polar_phase": {"cell_A": [[10.441, 0.0, 0.0], [0.0, 9.981, 0.0], [0.0, 0.0, 10.056]], "fractional_positions": {"Nb": "0.9820 0.9914 0.9986; 0.4844 0.4915 0.5044; 0.5196 0.2561 0.2503; 0.2694 0.4958 0.7555", "Hf": "0.9824 0.9930 0.5006; 0.0100 0.7566 0.7497; 0.0189 0.7577 0.2500; 0.9801 0.4928 0.9964; 0.9805 0.4931 0.5047; 0.0135 0.2627 0.7526; 0.0146 0.2623 0.2542; 0.7604 0.9867 0.7512; 0.7658 0.9911 0.2457; 0.7234 0.7483 0.9836; 0.7351 0.7589 0.4990; 0.7687 0.4943 0.2495; 0.7356 0.2635 0.9952; 0.7349 0.2626 0.5061; 0.4849 0.9861 0.9983; 0.4863 0.9845 0.5098; 0.5186 0.7593 0.2534; 0.4870 0.4925 0.9958; 0.5188 0.2586 0.7488; 0.2675 0.9896 0.7516; 0.2662 0.9921 0.2512; 0.2362 0.7591 0.0043; 0.2354 0.7623 0.5044; 0.2671 0.4905 0.2505; 0.2352 0.2554 0.9983; 0.2328 0.2592 0.5023", "Mg": "0.7658 0.5002 0.7406; 0.5188 0.7523 0.7435", "O": "0.8655 0.8553 0.8768; 0.8820 0.8550 0.6247; 0.8670 0.8544 0.3722; 0.8938 0.8658 0.1228; 0.9342 0.5912 0.8222; 0.8170 0.5923 0.5603; 0.9390 0.5876 0.3173; 0.8181 0.5921 0.0733; 0.8758 0.3475 0.8798; 0.8817 0.3535 0.6255; 0.8657 0.3560 0.3761; 0.8841 0.3544 0.1270; 0.9367 0.0835 0.8235; 0.8153 0.0894 0.5684; 0.9325 0.0910 0.3185; 0.8165 0.0865 0.0607; 0.6178 0.9025 0.8753; 0.6320 0.8896 0.6234; 0.6176 0.9015 0.3736; 0.6336 0.8910 0.1248; 0.6730 0.6537 0.8234; 0.5596 0.6523 0.5501; 0.6862 0.6634 0.3161; 0.5618 0.6574 0.0756; 0.6099 0.3847 0.8794; 0.6251 0.4017 0.6200; 0.6091 0.3934 0.3745; 0.6352 0.3943 0.1280; 0.6867 0.1618 0.8156; 0.5684 0.1594 0.5697; 0.6841 0.1679 0.3129; 0.5660 0.1594 0.0793; 0.3580 0.8618 0.8825; 0.3800 0.8513 0.6290; 0.3698 0.8606 0.3779; 0.3827 0.8527 0.1293; 0.4242 0.5839 0.8133; 0.3152 0.5819 0.5689; 0.4353 0.5860 0.3262; 0.3151 0.5848 0.0691; 0.3602 0.3566 0.8722; 0.3829 0.3597 0.6256; 0.3710 0.3521 0.3754; 0.3918 0.3515 0.1265; 0.4326 0.0941 0.8232; 0.3194 0.0914 0.5706; 0.4388 0.0996 0.3167; 0.3155 0.0898 0.0725; 0.1086 0.8906 0.8803; 0.1314 0.8983 0.6276; 0.1186 0.8955 0.3767; 0.1346 0.8990 0.1246; 0.1869 0.6570 0.8130; 0.0682 0.6629 0.5681; 0.1899 0.6636 0.3171; 0.0686 0.6600 0.0699; 0.1233 0.4022 0.8740; 0.1363 0.3978 0.6304; 0.1182 0.3971 0.3778; 0.1359 0.3861 0.1257; 0.1810 0.1597 0.8212; 0.0656 0.1633 0.5681; 0.1844 0.1617 0.3195; 0.0606 0.1509 0.0657"}}, "notes_on_the_results": {"doubts": ["In every method the tetragonal cell has distorted with the cell's own period, and only 54 to 65% of the Hf and Zr that could have eight bonds keep them. That can halve its permittivity.", "In r²SCAN+rVV10 the tetragonal cell would deform if it were wholly free, so its permittivity is only that of a held cell. The other methods weren't tested for that."]}, "run_times": ["one phase's search with PET-MAD, and its r²SCAN+rVV10 relaxations in our DFT code, 6 runs (96 atoms): 204 to 1,387 s each on 8 vCPUs (AMD EPYC, Intel Xeon).", "r²SCAN+rVV10 relaxations and responses to fields and strains, for 3 phases, in our DFT code (96 atoms): 8,272 s on 16 vCPUs (Intel Xeon).", "the phases relaxed again in r²SCAN, in our DFT code, with steps from PET-MAD (96 atoms): 339 s on 8 vCPUs (Intel Xeon).", "r²SCAN relaxations and responses to fields and strains, for 3 phases, in our DFT code (96 atoms): 1,911 s on 16 vCPUs (AMD EPYC).", "the phases relaxed again in PBEsol, in our DFT code, with steps from PET-MAD (96 atoms): 128 s on 8 vCPUs (Intel Xeon).", "PBEsol relaxations and responses to fields and strains, for 3 phases, in our DFT code (96 atoms): 2,841 s on 16 vCPUs (Intel Xeon).", "the phases relaxed again in LDA, in our DFT code, with steps from PET-MAD (96 atoms): 267 s on 8 vCPUs (Intel Xeon).", "LDA relaxations and responses to fields and strains, for 3 phases, in our DFT code (96 atoms): 2,413 s on 16 vCPUs (Intel Xeon).", "HSE06 relaxations and responses to fields and strains, for 3 phases, in our DFT code (96 atoms): 519 s on one H100."]}